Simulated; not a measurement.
{"formula": "CaZnF4", "space_group": "I4_1/a", "property": "infrared spectrum", "method": {"name": "r²SCAN, from the harmonic vibrations at Γ and the Born charges", "program": "dft", "known_error": "In our tests of r²SCAN on 200 measured infrared and Raman lines of 41 crystals, half of the frequencies were within 1.6% and nine in ten within 7%, soft ones worst, but no intensity was compared with a measurement."}, "notes": ["By symmetry, the optical modes are 3Ag + 5Bg + 5Eg, seen in Raman spectra alone; 4Au + 4Eu, seen in infrared spectra alone; and 3Bu, seen in neither.", "Only a few kinds of bond are examined in naming a mode's motion, so it may also stretch others.", "The lines are at their harmonic, transverse frequencies. Stability away from Γ wasn't calculated. Intensities are areas, averaged over directions and for a mole of the formula as it's written. A relative one has the largest as 100, and is null where symmetry forbids the line. Brackets give the direction of the field that is absorbed. Only the main shares of the kinetic energy are given.", "The remaining notes are on the crystal's structure and ground state.", "The gap of a halide in r²SCAN is typically 25 to 35% too narrow, by our tests."], "caution": "Some of these results are doubtful; see the notes after them.", "values": {"infrared_active_lines": 8, "strongest_line_cm-1": 418, "its_intensity_km_per_mol": 415, "total_intensity_km_per_mol": 1446, "highest_polar_longitudinal_frequency_cm-1": 523, "lines": [{"frequency_cm-1": 79, "symmetry": "Bg", "relative_intensity": null, "raman_active": true, "kinetic_energy": "Zn 64%, F 30%", "motion": "shifts ZnF₄ groups"}, {"frequency_cm-1": 82, "symmetry": "Eu (⊥ c)", "relative_intensity": 40, "raman_active": false, "kinetic_energy": "F 82%, Zn 18%", "motion": "bends ZnF₄ groups"}, {"frequency_cm-1": 83, "symmetry": "Au (∥ c)", "relative_intensity": 13, "raman_active": false, "kinetic_energy": "F 58%, Zn 38%", "motion": "bends ZnF₄ groups"}, {"frequency_cm-1": 128, "symmetry": "Eg", "relative_intensity": null, "raman_active": true, "kinetic_energy": "Zn 62%, F 31%", "motion": "shifts ZnF₄ groups"}, {"frequency_cm-1": 137, "symmetry": "Ag", "relative_intensity": null, "raman_active": true, "kinetic_energy": "F 100%", "motion": "turns ZnF₄ groups"}, {"frequency_cm-1": 183, "symmetry": "Bu", "relative_intensity": null, "raman_active": false, "kinetic_energy": "F 100%", "motion": "turns ZnF₄ groups"}, {"frequency_cm-1": 188, "symmetry": "Eg", "relative_intensity": null, "raman_active": true, "kinetic_energy": "F 59%, Ca 31%"}, {"frequency_cm-1": 202, "symmetry": "Bg", "relative_intensity": null, "raman_active": true, "kinetic_energy": "F 78%", "motion": "bends ZnF₄ groups"}, {"frequency_cm-1": 206, "symmetry": "Ag", "relative_intensity": null, "raman_active": true, "kinetic_energy": "F 100%", "motion": "bends ZnF₄ groups"}, {"frequency_cm-1": 209, "symmetry": "Au (∥ c)", "relative_intensity": 18, "raman_active": false, "kinetic_energy": "Ca 54%, F 35%"}, {"frequency_cm-1": 223, "symmetry": "Eu (⊥ c)", "relative_intensity": 3, "raman_active": false, "kinetic_energy": "F 46%, Ca 31%, Zn 22%"}, {"frequency_cm-1": 246, "symmetry": "Eg", "relative_intensity": null, "raman_active": true, "kinetic_energy": "F 47%, Ca 42%"}, {"frequency_cm-1": 274, "symmetry": "Bg", "relative_intensity": null, "raman_active": true, "kinetic_energy": "Ca 54%, F 43%"}, {"frequency_cm-1": 282, "symmetry": "Eu (⊥ c)", "relative_intensity": 93, "raman_active": false, "kinetic_energy": "F 53%, Ca 46%"}, {"frequency_cm-1": 304, "symmetry": "Eg", "relative_intensity": null, "raman_active": true, "kinetic_energy": "F 77%, Ca 19%"}, {"frequency_cm-1": 305, "symmetry": "Au (∥ c)", "relative_intensity": 70, "raman_active": false, "kinetic_energy": "F 74%, Ca 19%", "motion": "bends ZnF₄ groups"}, {"frequency_cm-1": 320, "symmetry": "Bg", "relative_intensity": null, "raman_active": true, "kinetic_energy": "F 63%, Ca 30%", "motion": "bends ZnF₄ groups"}, {"frequency_cm-1": 360, "symmetry": "Bu", "relative_intensity": null, "raman_active": false, "kinetic_energy": "F 100%", "motion": "bends ZnF₄ groups"}, {"frequency_cm-1": 404, "symmetry": "Au (∥ c)", "relative_intensity": 12, "raman_active": false, "kinetic_energy": "F 91%", "motion": "stretches Zn–F antisymmetrically"}, {"frequency_cm-1": 418, "symmetry": "Eu (⊥ c)", "relative_intensity": 100, "raman_active": false, "kinetic_energy": "F 77%, Zn 23%", "motion": "stretches Zn–F antisymmetrically"}, {"frequency_cm-1": 433, "symmetry": "Bg", "relative_intensity": null, "raman_active": true, "kinetic_energy": "F 86%", "motion": "stretches Zn–F antisymmetrically"}, {"frequency_cm-1": 459, "symmetry": "Eg", "relative_intensity": null, "raman_active": true, "kinetic_energy": "F 85%", "motion": "stretches Zn–F antisymmetrically"}, {"frequency_cm-1": 468, "symmetry": "Bu", "relative_intensity": null, "raman_active": false, "kinetic_energy": "F 100%", "motion": "stretches Zn–F symmetrically"}, {"frequency_cm-1": 481, "symmetry": "Ag", "relative_intensity": null, "raman_active": true, "kinetic_energy": "F 100%", "motion": "stretches Zn–F symmetrically"}]}, "structure": {"origin_choice": 2, "cell": {"a": 5.256, "c": 10.988}, "sites": [["Ca", "4a", 0, 0.25, 0.125], ["Zn", "4b", 0, 0.25, 0.625], ["F", "16f", 0.1795, 0.0095, 0.2857]], "relaxed_in": "r²SCAN", "starting_structure": "a measured one from the Crystallography Open Database"}, "ground_state": {"method": "r²SCAN", "program": "dft", "energy_above_hull_meV_per_atom": 13, "magnetic_order": "none"}, "notes_on_the_results": {"notes": ["The second strongest line, at 282 cm⁻¹, is 93% as strong as the strongest, so a small error could make them change places.", "The Born charges, as means over directions and each element's atoms, are 2.40 for Ca, 2.14 for Zn and −1.13 for F. A line's dipole needn't follow from the mean Born charges, since their principal values run from −1.42 to −0.87 for F.", "The remaining notes are on the crystal's structure and ground state.", "Learned potentials relaxed some other structures of this formula and put them higher, and DFT didn't calculate them, so one may still be lower."]}, "run_times": {"this_property": ["r²SCAN DFPT Γ-point phonons, permittivity and Born charges with their ground state (12 atoms, 75 k-points, further k-points of its own for the field's response): 14 s on 16 vCPUs (AMD EPYC)."]}}